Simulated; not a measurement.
{"formula": "Rb2S", "space_group": "Fm-3m", "property": "relaxed structure and ground state", "method": {"name": "LDA", "program": "dft", "in_general": "The crystal is relaxed with density functional theory in a plane-wave PAW code, using LDA, the local density approximation, with spin. DFT starts from a learned potential's guess (PET-MAD or PET-OMat) where that lies near the starting structure, and from the starting structure too where the guess goes far. A few collinear magnetic orders are tried wherever a moment survives, and the relaxation keeps the starting symmetry unless such an order lowers it. All this is at 0 K, for perfectly ordered crystals, without zero-point energy, spin–orbit coupling, a Hubbard U or long-range dispersion forces.", "caveats": ["Its PAW files were made for PBE, and in tests two programs' LDA formation energies typically differed by 0.01 eV per atom, and by 0.02 in oxides."]}, "structure": {"cell": {"a": 7.523}, "sites": [["Rb", "8c", 0.25, 0.25, 0.25], ["S", "4a", 0, 0, 0]], "relaxed_in": "LDA", "starting_structure": "a measured one from the Crystallography Open Database", "before_relaxation": {"space_group": "Fm-3m", "cell": {"a": 7.65}, "sites": [["Rb", "8c", 0.25, 0.25, 0.25], ["S", "4a", 0, 0, 0]]}}, "values": {"volume_Å3_per_atom": 35.47, "density_g_per_cm3": 3.17, "formation_energy_eV_per_atom": -1.098, "band_gap_eV": 1.9, "least_direct_gap_eV": 2.43, "magnetic_order": "none"}, "measured": ["Measured at an unlisted temperature: a = 7.650 Å (Wyckoff, Crystal Structures, volume 1, 1963; COD 9009068). The relaxed volume is 4.9% smaller."], "notes_on_the_results": {"notes": ["Relaxed Rb₂S: space group Fm-3m, 3 atoms in the primitive cell, 35.47 Å³ per atom, 3.17 g/cm³", "Neighbours: Rb has 4 S at 3.26 Å [RbS₄ tetrahedron]. S has 8 Rb at 3.26 Å [SRb₈ cube]. The shortest Rb–Rb distance is 3.76 Å.", "Formation energy: −1.098 eV per atom, from bcc Rb (space group Im-3m) and orthorhombic S₈ (space group Fddd).", "Magnetism: no moments survive from a start with parallel spins.", "Band gap (LDA): 1.90 eV, indirect, from X to Γ. The least direct gap is 2.43 eV, at Γ."]}, "run_times": {"this_calculation": ["LDA single point (3 atoms, 5×5×5 k-mesh, spin-polarised): 3 s on 4 vCPUs (AMD EPYC).", "LDA relaxation, 2 runs (3 atoms): 3 s (5×5×5 k-mesh, 4 steps) and 3 s (7×7×7 k-mesh, 2 steps) on 4 vCPUs (AMD EPYC).", "LDA single point with band energies, 2 runs (3 atoms, 5×5×5 k-mesh): 3 s (bands at 30 k-points) and 3 s (bands at 5 k-points) on 4 vCPUs (AMD EPYC).", "Together these used 60 vCPU-seconds."]}}